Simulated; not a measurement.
{"formula": "KAg2RuBr8", "space_group": "P-1", "property": "Mössbauer parameters", "of": {"nucleus": "99Ru"}, "method": {"name": "r²SCAN+rVV10", "program": "dft", "known_error": "In our tests its isomer shifts missed 11 measured ones by 0.06 mm/s on average, of a range of 1.9."}, "notes": ["The parameters are for atoms at rest. Velocities are for the γ ray of 89.4 keV. The coupling is eQVzz, for the excited level's tabulated quadrupole moment Q of +231 mb (Stone, IAEA, INDC(NDS)-0833, 2021).", "The hyperfine field rests on the calculated magnetic order, leaves out its orbital and dipolar parts, which can be as large, and isn't given as a value. In our tests on two oxides, with parallel spins, it was 0.9 and 2.9 times the measured one.", "The isomer shift is against Ru metal, from the density at the nucleus by a straight line that is fitted to the measured shifts of 11 sites. Four of those are complex ions, which we calculated in salts of our own choice. We haven't compared this nucleus's calculated couplings with measured ones.", "The gradients are those of the magnetic state, whose order, uneven filling of the orbitals or slight distortion can give a site a gradient or an asymmetry that the structure's symmetry forbids.", "The gradient at Ru depends on how its open d shell is filled, which spin–orbit coupling, left out here, can change. In our tests on four salts of Fe with nearly degenerate d orbitals, the splittings were mostly 1.6 to 3 times too large.", "The remaining notes are on the crystal's structure and ground state.", "Without a U, r²SCAN+rVV10 can turn an insulating oxide or halide with moments into a metal.", "r²SCAN+rVV10 can give a metal moments that are too large, or that the real one lacks, and can choose the wrong order."], "caution": "The crystal's structure or ground state is in some doubt; see the notes after the results.", "values": {"sites": {"Ru": {"isomer_shift_mm_per_s": -0.51, "quadrupole_coupling_mm_per_s": 1.24, "Vzz_1e21_V_per_m2": 16.0, "asymmetry": 0.48, "Vzz_axis": "towards a neighbouring Br", "contact_hyperfine_field_T": null}}}, "structure": {"cell": {"a": 6.251, "b": 6.653, "c": 8.679, "alpha": 90.62, "beta": 94.18, "gamma": 110.88}, "sites": [["K", "1a", 0, 0, 0], ["Ag", "2i", -0.0015, 0.5261, 0.2367], ["Ru", "1b", 0, 0, 0.5], ["Br", "2i", 0.2384, 0.2492, 0.3173], ["Br", "2i", 0.2346, 0.7676, 0.4825], ["Br", "2i", 0.2682, 0.2249, 0.7146], ["Br", "2i", 0.2938, 0.6939, -0.0129]], "relaxed_in": "r²SCAN+rVV10", "starting_structure": "a calculated one from the Alexandria database"}, "ground_state": {"method": "r²SCAN+rVV10", "program": "dft", "energy_above_hull_meV_per_atom": 41, "magnetic_order": "antiferromagnetic"}, "notes_on_the_results": {"notes": ["At Ru the calculation gives a contact hyperfine field of size 25.9 T.", "By Löwdin's projections, Ru's d orbitals hold 6.80 electrons, and dxy + dx²−y² − (dxz + dyz)/2 − dz² is +0.50, with z along the axis of Vzz. These counts move charge from anions to cations, so they compare only between sites with like neighbours, and to about 0.03 electron. A positive imbalance makes Vzz more positive, but uneven p orbitals, which aren't counted, often outweigh it.", "The remaining notes are on the crystal's structure and ground state.", "The ground state leaves out spin–orbit coupling, which is strong on Ru, and can change or remove the moments, and with them the order and any gap."]}, "run_times": {"this_property": ["r²SCAN+rVV10 single point with electric field gradients, 2 runs (24 atoms, spin-polarised): 2.2 min (160 k-points) and 7.2 min (300 k-points) on 16 vCPUs (Intel Xeon).", "r²SCAN+rVV10 single point (24 atoms, 160 k-points, spin-polarised): 4.2 min on 16 vCPUs (Intel Xeon).", "Together these used 3.6 vCPU-hours."]}}